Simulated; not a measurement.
{"material": "ZrO2 with Sm on 18.8% of the cation sites and compensating vacancies on 4.69% of the O sites, stress-free", "series": ["ZrO2 with 6 X on cation sites and 3 anion vacancies, in a cell of 32 formula units, stress-free: the element X changes", "Fluorite oxides with 6 Sm on cation sites and 3 anion vacancies, in a cell of 32 formula units, stress-free: the host changes", "ZrO2 with 2n Sm on cation sites and n anion vacancies, in a cell of 32 formula units, stress-free: the number n changes"], "method": "Plane-wave PAW DFT in our DFT code, with static nuclei, in a neutral periodic cell of 32 formula units, Zr26Sm6O61. Structures were searched with the learned potential PET-MAD, which also proposed the steps, and relaxed on r²SCAN+rVV10's forces at the k-point (¼, ¼, ¼). Values in r²SCAN, PBEsol and LDA are each relaxed again in that functional, on its own lattice, and HSE06's are single points on the r²SCAN+rVV10 structures. Energies, gaps and charges are taken on four k-points that include Γ, after a search for lower electronic states, which also tries spin in the main method, and in the others if the gap is narrow. A gap is between the last filled and the first empty level there, a defect's included. The smooth cutoff is centred at 570 eV, or 510 eV in HSE06. The cell's edges are free and its angles held. The polar phase's long axis is a, its polar and spacer layers alternate along b, and its polar axis is c. Space groups are those of the pure oxides. The starting state was tested for a plateau by relaxing its atoms further, towards 0.001 eV/Å, and then its cell if they moved, and any fall of over 0.5 meV per formula unit was kept. The reversed states and any minimum on a route weren't tested so. The cations are in one fixed quasi-random arrangement. The 4f shell of Sm is held in the core. Coordinations are Hoppe's effective ones, with their weighted bond lengths. The dopants' and vacancies' sites aren't searched again in the reversed state, so it can differ in energy. Uniform reversal is a climbing elastic band on which the rows of anions along c are held in step, as is the ions' net shift along a and b. The atoms are otherwise free. A barrier is its top over the starting state. That top wasn't tested for a second unstable direction, so a lower way may lie beside it. The polarisation is half the charge that a reversal moves along c, by Berry phases. Those phases, and the images' and the reversed state's energies, are at (¼, ¼, ¼). The steepest slope is the field along c at which the band's own path would run downhill throughout. Nothing is relaxed in a field, so it only estimates the intrinsic coercive field. Real films switch by nuclei and moving walls, at lower fields.", "known_errors": ["The checks against measurements give mean differences, for r²SCAN+rVV10 unless another method is named. Our marks were set beforehand. A value's is in brackets, and changes between compositions or stresses have to be within 50% of their size, with 80% going the right way.", "The polarisation by the tetragonal route, against spontaneous ones inferred from Y-doped HfO2 films: 12% off on 3 values (mark 20%). This met our marks.", "That polarisation, against √3 times the remanent one of (111) HfO2 films with Ce, Y or Zr: 2.1 times as large on 5 values (mark 20%); the changes are 46% off; 2 of 2 go the right way. This missed our marks. A remanent value counts only the part of a film that is polar and switches.", "The steepest slope of a uniform reversal's energy against its polarisation, on the route where it's least, against the coercive fields along c of (111) HfO2 films with Ce, Y or Zr: 7.7 times as large on 5 values (mark 50%). This missed our marks. Films switch by nuclei and moving walls.", "Barriers have no measured values. Other dopants weren't checked, nor the effects of vacancies or strain.", "VASP's r²SCAN+rVV10 differs by 4% on 22 barriers (of 74 meV per formula unit on average).", "In undoped crystals, on 24 barriers (of 106 meV per formula unit on average), the differences from the RPA are 5% for r²SCAN+rVV10, 7% for r²SCAN, 5% for PBEsol, 9% for LDA and 12% for HSE06.", "The free path is searched twice, the second time harder, and the lower sound one is kept. ", "Our DFT code warns that the Berry phases' mesh is coarse, but 2×2×4 k-points changed 15 polarisations by 0.3% at most.", "Another quasi-random arrangement of the dopants changed 48 uniform barriers by 11% on average, and 37 meV per formula unit at most."], "doubts": ["Some of these results are doubtful; see the notes after them."], "starting_state": {"r²SCAN+rVV10": {"a_b_c_A": [5.27, 5.16, 5.185], "volume_per_cation_site_A3": 35.24, "by_element": {"Sm": {"coordination": 7.0, "bond_A": 2.36, "bader_charge_e": 2.2}, "Zr": {"coordination": 6.4, "bond_A": 2.139, "bader_charge_e": 2.68}, "O": {"coordination": 3.3, "bond_A": 2.163, "bader_charge_e": -1.36}}, "mean_anion_shifts_from_fluorite_A": {"tetragonal_along_a": 0.256, "polar_along_c": 0.167, "antipolar_along_c": 0.159}}, "gap_eV": {"r²SCAN+rVV10": 4.01, "HSE06": 5.08}}, "uniform_reversal": {"by the tetragonal structure": {"motion": "The threefold oxygens go back through their fluorite sites, and the same layers end polar.", "no_band_to_a_reversed_state": "In r²SCAN+rVV10 the reversed state relaxed to a structure nearer to the tetragonal phase. It ended 0.28 Å rms from the pure tetragonal phase, with 2 atoms over 0.7 Å from its sites, and 16% of the way to the antipolar phase.", "barrier_to_the_tetragonal_phase_meV_per_formula_unit": {"r²SCAN+rVV10": 0.6, "HSE06": 0.9}, "r²SCAN+rVV10": {"tetragonal_minimum": "yes", "anions'_mean_travel_against_the_cations_A": 0.159, "effective_charge_of_an_anion_over_that_travel_e": -2.03, "images": {"charge_switched_uC_per_cm2": [0.0, 4.1, 8.0, 12.9, 18.5, 23.7, 27.9], "energy_meV_per_formula_unit": [0.0, 0.6, -0.7, -5.1, -11.4, -16.9, -19.7], "largest_force_left_eV_per_A": 0.06}}, "top": {"r²SCAN+rVV10": {"a_b_c_A": [5.265, 5.16, 5.184], "volume_per_cation_site_A3": 35.21, "by_element": {"Sm": {"coordination": 7.1, "bond_A": 2.362, "bader_charge_e": 2.2}, "Zr": {"coordination": 6.3, "bond_A": 2.138, "bader_charge_e": 2.68}, "O": {"coordination": 3.3, "bond_A": 2.163, "bader_charge_e": -1.36}}, "mean_anion_shifts_from_fluorite_A": {"tetragonal_along_a": 0.244, "polar_along_c": 0.141, "antipolar_along_c": 0.135}}, "gap_eV": {"r²SCAN+rVV10": 4.03, "HSE06": 5.1}}}, "with the layers changing roles": {"motion": "The spacer layers turn polar as the polar ones turn into spacers. Halfway is the Pbcn structure, or the tetragonal one where the antipolar shift vanishes.", "no_band_to_a_reversed_state": "In r²SCAN+rVV10 the reversed state relaxed to a structure nearer to the tetragonal phase. It ended 0.25 Å rms from the pure tetragonal phase, with 2 atoms over 0.7 Å from its sites, and 15% of the way to the antipolar phase."}, "across the cation planes": {"motion": "The threefold oxygens go on through a plane of cations, by the Pbcm structure. That moves charge the opposite way to the other two routes.", "no_band_to_a_reversed_state": "In r²SCAN+rVV10 the reversed state relaxed to a structure nearer to the tetragonal phase. It ended 0.34 Å rms from the pure tetragonal phase, with 2 atoms over 0.7 Å from its sites, and 34% of the way to the antipolar phase."}}, "notes_on_the_results": {"doubts": ["The cell that is listed as the polar phase is strongly distorted, and lies 42% of the way to the tetragonal phase. The other energies count from it.", "In LDA, the polar phase relaxed to a structure nearer to the tetragonal phase. It ended 0.25 Å rms from the pure tetragonal phase, with 2 atoms over 0.7 Å from its sites, and 17% of the way to the antipolar phase."]}, "run_times": ["tighter r²SCAN+rVV10 relaxations of the phases in our DFT code, 11 runs (93 atoms): 53 to 200 s each on 8 vCPUs (AMD EPYC, Intel Xeon).", "one route's r²SCAN+rVV10 relaxations and elastic bands in our DFT code, with starts and steps from PET-MAD, 3 runs (93 atoms): 503 to 2,038 s each on 8 vCPUs (Intel Xeon).", "r²SCAN+rVV10 single points in our DFT code, with a search for lower electronic states and Bader charges (93 atoms): 831 s on 16 vCPUs (Intel Xeon 6975P-C).", "the phases, bands and saddle relaxed again in r²SCAN, in our DFT code, with steps from PET-MAD (93 atoms): 542 s on 8 vCPUs (Intel Xeon).", "tighter r²SCAN relaxations of the phases in our DFT code (93 atoms): 668 s on 8 vCPUs (Intel Xeon).", "r²SCAN single points in our DFT code, with a search for lower electronic states (93 atoms): 451 s on 16 vCPUs (Intel Xeon).", "the phases, bands and saddle relaxed again in PBEsol, in our DFT code, with steps from PET-MAD (93 atoms): 364 s on 8 vCPUs (Intel Xeon).", "tighter PBEsol relaxations of the phases in our DFT code (93 atoms): 234 s on 8 vCPUs (Intel Xeon).", "PBEsol single points in our DFT code, with a search for lower electronic states (93 atoms): 139 s on 16 vCPUs (Intel Xeon 6975P-C).", "the phases, bands and saddle relaxed again in LDA, in our DFT code, with steps from PET-MAD (93 atoms): 516 s on 8 vCPUs (Intel Xeon).", "tighter LDA relaxations of the phases in our DFT code (93 atoms): 151 s on 8 vCPUs (Intel Xeon).", "LDA single points in our DFT code, with a search for lower electronic states (93 atoms): 135 s on 16 vCPUs (Intel Xeon Platinum 8375C).", "HSE06 single points in our DFT code, with a search for lower electronic states (93 atoms): 2,306 s on 16 vCPUs (AMD EPYC).", "r²SCAN+rVV10 single points in our DFT code, with a search for lower electronic states and Berry phases (93 atoms): 276 s on 16 vCPUs (AMD EPYC).", "r²SCAN+rVV10 single points in our DFT code, with a search for lower electronic states (93 atoms): 170 s on 16 vCPUs (Intel Xeon 6975P-C)."]}